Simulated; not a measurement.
{"formula": "CuCoGeS4", "space_group": "Imma", "property": "electric field gradients and quadrupole couplings", "method": {"name": "r²SCAN", "program": "dft", "known_error": "In our tests on 74 crystals, 83 quadrupole couplings of various elements lay typically 10% from the measured ones, and within 25% four times in five, though small ones can be far off."}, "notes": ["The gradients are for atoms at rest. Vzz is the tensor's principal value of largest size. A coupling is the size of eQVzz/h, for the isotope's tabulated quadrupole moment Q (Stone, IAEA, INDC(NDS)-0833, 2021). A site's number counts its element's sites in the structure's order.", "The remaining notes are on the crystal's structure and ground state.", "r²SCAN puts Cu's and Ag's filled d levels too high, so such a compound's gap is typically 0.6 to 1.1 eV too narrow, and can close."], "values": {"sites": {"Cu": {"Vzz_1e21_V_per_m2": 0.51, "asymmetry": 0.45, "Vzz_axis": "along a", "isotope": "63Cu", "quadrupole_coupling_size_MHz": 2.7, "highest_NQR_line_MHz": 1.4}, "Co": {"Vzz_1e21_V_per_m2": 1.38, "asymmetry": 0.76, "isotope": "59Co", "quadrupole_coupling_size_MHz": 14.0, "highest_NQR_line_MHz": 2.81}, "Ge": {"Vzz_1e21_V_per_m2": -3.19, "asymmetry": 0.11, "isotope": "73Ge", "quadrupole_coupling_size_MHz": 15.1, "highest_NQR_line_MHz": 2.52}, "S1": {"Vzz_1e21_V_per_m2": 3.31, "asymmetry": 0.43, "isotope": "33S", "quadrupole_coupling_size_MHz": 5.56, "highest_NQR_line_MHz": 2.87}, "S2": {"Vzz_1e21_V_per_m2": -2.79, "asymmetry": 0.03, "isotope": "33S", "quadrupole_coupling_size_MHz": 4.68, "highest_NQR_line_MHz": 2.34}}}, "structure": {"cell": {"a": 6.868, "b": 6.904, "c": 9.647}, "sites": [["Cu", "4e", 0, 0.25, 0.6311], ["Co", "4c", 0.25, 0.25, 0.25], ["Ge", "4a", 0, 0, 0], ["S", "8h", 0, 0.0291, 0.2451], ["S", "8i", 0.2424, 0.25, 0.0147]], "relaxed_in": "r²SCAN", "starting_structure": "a calculated one from the Alexandria database"}, "ground_state": {"method": "r²SCAN", "program": "dft", "energy_above_hull_meV_per_atom": 0, "magnetic_order": "none"}, "notes_on_the_results": {"notes": ["By Löwdin's projections, Cu's d orbitals hold 9.72 electrons, and dxy + dx²−y² − (dxz + dyz)/2 − dz² is −0.01, with z along the axis of Vzz. These counts move charge from anions to cations, so they compare only between sites with like neighbours, and to about 0.03 electron. A positive imbalance makes Vzz more positive, but uneven p orbitals, which aren't counted, often outweigh it."]}, "run_times": {"this_property": ["r²SCAN single point with electric field gradients (14 atoms, 192 k-points): 22 s on 4 vCPUs (AMD EPYC).", "r²SCAN single point (14 atoms, 192 k-points): 29 s on 4 vCPUs (AMD EPYC).", "Together these used 3.4 vCPU-minutes."]}}